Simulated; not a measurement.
{"formula": "TlEuI3", "space_group": "Cmcm", "property": "orbital make-up of the electronic states", "method": {"name": "r²SCAN+rVV10, with Löwdin's projections of the states", "program": "our DFT code", "known_error": "In our tests on 61 crystals, our DFT code and VASP agreed within 0.05 eV on a centre and 1 point on a share nine times in ten, but another choice of orbitals often changes a share by 10 to 60% of itself, and typically moves a centre by 0.1 eV, or by 0.3 for an early metal's d and 0.7 for a metal's p."}, "notes": ["Our DFT code projects the states on free atoms' orbitals, made orthogonal by Löwdin's method, and our own script averages over energy, so counts and shares are approximate.", "A shell's centre is the mean energy of the middle 80% of its filled states, over all its element's atoms, and its marks are the means around their 10% and 90% points. Its count includes its share of the bonds, so a formally empty shell has one too.", "Energies are from the valence-band top, and states are counted down to −12 eV, or −17 for Tl 6s, Tl 6p, Eu 5d and I 5p. A shell may have gaps between its marks, so its centre is a mean and needn't be a level. Weight in a distant band can pull a mark far out, and the centre too.", "The shares of the highest filled and the lowest empty state are means over any states that are degenerate with them. Those within 0.3 eV can differ, since a flatter band nearby can outweigh that state.", "The rest of the states lies in shells that aren't named, such as most elements' outer s, or in no orbital, as between the atoms. Most metals' empty p shells aren't projected on, so their neighbours' counts and shares take in part of that weight.", "The d shell of Eu is wide enough to take in part of the neighbours' states, so its weight in the filled states can be too high.", "These states are calculated without spin–orbit coupling, which would split Eu 4f, I 5p and Tl 6p, and could mix or swap the make-up of the band edges.", "The remaining notes are on the crystal's structure and ground state.", "r²SCAN can make the volume of a compound of divalent Eu 5% too small.", "r²SCAN puts europium's filled 4f states too high, so the real gap may be much wider than r²SCAN's.", "The ground state's two gaps alone don't show whether spin–orbit coupling has inverted the bands.", "With spin–orbit coupling a gap in r²SCAN+rVV10 is usually too narrow, unless the bands are inverted, so it needn't be nearer the real one than the gap without.", "r²SCAN+rVV10 can choose the wrong magnetic order, or give one to a crystal that really has none."], "caution": "The crystal's structure or ground state is in some doubt; see the notes after the results.", "values": {"filled_shells": {"Tl 6s": {"electrons_per_atom": 2.0, "centre_eV": -6.16, "lower_mark_eV": -7.0, "upper_mark_eV": -2.9}, "Tl 6p": {"electrons_per_atom": 0.9, "centre_eV": null, "lower_mark_eV": null, "upper_mark_eV": -3.4}, "Eu 5d": {"electrons_per_atom": 1.3, "centre_eV": null, "lower_mark_eV": null, "upper_mark_eV": -3.1}, "Eu 4f": {"electrons_per_atom": 7.0, "centre_eV": -0.08, "lower_mark_eV": -0.1, "upper_mark_eV": 0.0}, "I 5p": {"electrons_per_atom": 5.3, "centre_eV": -3.67, "lower_mark_eV": -4.7, "upper_mark_eV": -2.9}}, "shares_within_0.3_eV_of_the_valence_band_top_percent": {"Eu 4f": 99, "I 5p": 1}, "shares_within_0.3_eV_of_the_conduction_band_bottom_percent": {"Eu 5d": 55, "Tl 6p": 23, "I 5p": 6, "Eu 4f": 1, "the rest": 15}, "shares_of_the_highest_filled_state_percent": {"Eu 4f": 97, "I 5p": 3}, "shares_of_the_lowest_empty_state_percent": {"Eu 5d": 51, "Tl 6p": 27, "I 5p": 3, "the rest": 19}, "other_spins_edge_below_the_valence_band_top_eV": 2.51, "other_spins_edge_above_the_conduction_band_bottom_eV": 0.28, "top_and_bottom_have_opposite_spins": false}, "structure": {"cell": {"a": 4.643, "b": 15.025, "c": 11.804}, "sites": [["Tl", "4c", 0, 0.2499, 0.25], ["Eu", "4a", 0, 0, 0], ["I", "4c", 0, 0.919, 0.25], ["I", "8f", 0, 0.3578, 0.5593]], "relaxed_in": "r²SCAN+rVV10", "starting_structure": "a calculated one, made by putting other elements into a structure from the Materials Project or the Crystallography Open Database and relaxing it with the learned potential PET-OMat"}, "ground_state": {"method": "r²SCAN+rVV10", "program": "our DFT code", "energy_above_hull_meV_per_atom": 0, "magnetic_order": "ferromagnetic", "kind_of_order_is_decided_in_this_method": false}, "notes_on_the_results": {"notes": ["Part of Tl 6p lies far down, among the s bands, which pull its lower mark down to −13.9 eV, and can pull its centre too, which comes out at −5.50 eV, so neither is given as a value.", "Part of Eu 5d lies far down, among the s bands, which pull its lower mark down to −13.9 eV, and can pull its centre too, which comes out at −5.48 eV, so neither is given as a value.", "The remaining notes are on the crystal's structure and ground state.", "The magnetic order is undecided, since the lowest states are too close to rank with confidence.", "The gap depends on the order: in r²SCAN+rVV10 and on the same k-points, another state, with opposed spins and no net moment, has a gap that is 0.10 eV wider."]}, "run_times": {"this_property": ["Our DFT code, r²SCAN+rVV10 single point with density of states (10 atoms, 147 k-points, 845-point k-mesh for the density of states, spin-polarised): 2.1 min on 16 vCPUs (Intel Xeon)."]}}